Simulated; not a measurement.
{"formula": "LiGd4AuO8", "space_group": "Cmmm", "property": "refractive index and optical absorption", "method": {"name": "r²SCAN by independent particles, moved to HSE06's gap, without excitons, local fields, phonons or spin–orbit coupling", "program": "dft", "known_error": "We have no test on magnets, and in our tests on 54 other crystals with direct gaps over 1.2 eV, it missed the refractive index measured below the gap by 3% on average."}, "notes": ["In a magnet one shift for all transitions is crude, and those within an ion's own shell, which colour many such crystals, are missing. If p, d or f levels of Au form a band edge, spin–orbit coupling mixes them, which can brighten a weak or forbidden transition, though not one that parity forbids, and can shrink the spread between polarisations. r²SCAN misplaces the f levels of Gd, so the transitions from or to them are unreliable.", "The onsets share the error of HSE06's gap. In our one test on a compound with trivalent Cu, Ag or Au, the mixed-valent AgO, HSE06's gap was a few tenths of an eV narrower than the measured one, though it often overstates other metals' gaps between d levels.", "Coordinates of k are in the reciprocal axes of the conventional cell.", "The remaining notes are on the crystal's structure and ground state.", "The gap in r²SCAN is typically 20 to 30% too narrow, by our tests.", "r²SCAN can choose the wrong magnetic order, or give one to a crystal that really has none."], "values": {"refractive_index_at_long_wavelengths": 2.1, "electronic_permittivity": 4.4, "refractive_index_at_589_nm": 2.14, "refractive_index_at_589_nm_by_polarisation": {"along a": 2.2, "along b": 2.02, "along c": 2.2}, "birefringence_at_long_wavelengths": 0.165, "birefringence_at_589_nm": 0.184, "abbe_number": 34, "onset_of_direct_absorption_at_1_per_μm_eV": 4.54, "onset_above_band_gap_eV": 0.91, "onset_of_direct_absorption_at_10_per_μm_eV": 5.22, "direct_absorption_at_589_nm_per_μm": 0, "efficiency_of_an_ideal_solar_cell_0.5_μm_thick_by_direct_absorption_percent": 0.1}, "structure": {"cell": {"a": 5.569, "b": 11.803, "c": 5.569}, "sites": [["Li", "2a", 0, 0, 0], ["Gd", "4i", 0, 0.3492, 0], ["Gd", "4j", 0, 0.1512, 0.5], ["Au", "2c", 0.5, 0, 0.5], ["O", "8m", 0.25, 0.25, 0.2496], ["O", "8o", 0.2479, 0, 0.2479]], "relaxed_in": "r²SCAN", "starting_structure": "a guess, made by putting other elements into another crystal's structure, and relaxing or resizing it with learned potentials"}, "ground_state": {"method": "r²SCAN", "program": "dft", "energy_above_hull_meV_per_atom": 15, "magnetic_order": "antiferromagnetic"}, "notes_on_the_results": {"notes": ["Every transition is moved up by 1.31 eV, which makes the least direct gap 3.63 eV, as in HSE06. That is also its band gap.", "The transition across r²SCAN's least direct gap, at the zone-boundary point k = (0.5, 0.5, 0.5), is forbidden or nearly so: its Kane energy 2|p|²/m is under 0.01 eV. The first transition at that point whose mean Kane energy is 1 eV or more lies 3.05 eV higher.", "Direct absorption that is under 1 per μm, but can still matter in a thick piece, begins at the least direct gap of 3.63 eV.", "Some polarisation reaches 1 per μm at 4.38 eV, and at 4.67 eV all of them do, a spread of 0.28 eV. By axis, it is first reached at 4.39 eV along a, 4.67 eV along b and 4.38 eV along c.", "Up to 11 eV, the mean ε₂, smoothed by 0.1 eV, has peaks of 5.2 at 6.7 eV and 4.9 at 8.4 eV.", "In hindsight, the test on AgO probably shows no error of HSE06's."]}, "run_times": {"this_property": ["HSE06 single point with band energies (14 atoms, 36 k-points, bands at 3 k-points, spin-polarised): 54 s on 16 vCPUs (Intel Xeon).", "r²SCAN single point with independent-particle optics (14 atoms, 200 k-points, 100-point k-mesh for the optics, 160 bands, k·p interpolation between the k-points, spin-polarised): 1.9 min on 16 vCPUs (Intel Xeon).", "r²SCAN single point with independent-particle optics (14 atoms, 200 k-points, 1 k-point for the optics, 69 empty bands, spin-polarised): 99 s on 16 vCPUs (Intel Xeon).", "Together these used 71 vCPU-minutes."]}}